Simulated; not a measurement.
{"formula": "Ba2Pt4ZnSb3", "space_group": "P-4m2", "property": "Mössbauer parameters", "of": {"nucleus": "121Sb"}, "method": {"name": "r²SCAN", "program": "dft", "known_error": "In our tests its isomer shifts missed 16 measured ones by 0.5 mm/s on average, and its quadrupole couplings missed 83 measured ones of various elements, three of them Sb's, by 10% in the median."}, "notes": ["The parameters are for atoms at rest. Velocities are for the γ ray of 37.13 keV. The coupling is eQVzz, for the ground level's tabulated quadrupole moment Q of −543 mb (Stone, IAEA, INDC(NDS)-0833, 2021). A site's number counts its element's sites in the structure's order.", "The isomer shift is against InSb, from the density at the nucleus by a straight line that is fitted to the measured shifts of 16 sites. In our tests that line put InSb itself at +0.47 mm/s, and not at zero. How well it ranks similar crystals hasn't been tested.", "Spin–orbit coupling is left out, which can move the gradients at and beside Pt and Sb. In our tests it moved some heavy elements' by next to nothing, and Bi's in Bi₂Se₃ by over half.", "Where the asymmetry is near 1, the signs and Vzz's axis say little."], "caution": "Some of these results are doubtful; see the notes after them.", "structure": {"cell": {"a": 4.724, "c": 10.5}, "sites": [["Ba", "2g", 0, 0.5, 0.2522], ["Pt", "1a", 0, 0, 0], ["Pt", "1b", 0.5, 0.5, 0], ["Pt", "2g", 0, 0.5, 0.6157], ["Zn", "1c", 0.5, 0.5, 0.5], ["Sb", "1d", 0, 0, 0.5], ["Sb", "2g", 0, 0.5, 0.8749]], "relaxed_in": "r²SCAN", "starting_structure": "a calculated one from the Alexandria database"}, "values": {"sites": {"Sb1": {"isomer_shift_mm_per_s": 1.45, "quadrupole_coupling_mm_per_s": 3.9, "Vzz_1e21_V_per_m2": -8.89, "asymmetry": 0, "Vzz_axis": "along c"}, "Sb2": {"isomer_shift_mm_per_s": 1.06, "quadrupole_coupling_mm_per_s": 1.0, "Vzz_1e21_V_per_m2": -2.29, "asymmetry": 0.94, "Vzz_axis": "at right angles to c"}}, "mean_isomer_shift_mm_per_s": 1.19}, "ground_state": {"method": "r²SCAN", "program": "dft", "energy_above_hull_meV_per_atom": 29, "magnetic_order": "none"}, "notes_on_the_results": {"notes": ["At Sb2, a coarser mesh of k-points changes the quadrupole coupling by 0.07 mm/s.", "By Löwdin's projections, Sb1's valence shell holds 1.54 s and 3.58 p electrons, of which the p orbital along the axis of Vzz holds 1.20 electrons, and the two across it 1.19 each on average; Sb2's valence shell holds 1.57 s and 3.40 p electrons, of which the p orbital along the axis of Vzz holds 1.15 electrons, and the two across it 1.13 each on average. These counts move charge from anions to cations, so they compare only between sites with like neighbours, and to about 0.03 electron. In our tests an imbalance of under 0.2 electron followed the gradient poorly. In a few test crystals an s electron was worth about −19 mm/s of shift, and a p electron +1."]}, "run_times": {"this_property": ["r²SCAN single point with electric field gradients (10 atoms, 1,690 k-points): 25 s on 16 vCPUs (AMD EPYC).", "r²SCAN single point with electric field gradients (10 atoms, 768 k-points): 48 s on 4 vCPUs (AMD EPYC).", "r²SCAN single point (10 atoms, 384 k-points): 34 s on 4 vCPUs (AMD EPYC).", "Together these used 12 vCPU-minutes."]}}